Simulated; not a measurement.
{"series": "Ions by the loss of Me from SiMe(OMe)ₙ, in the gas", "what_changes": "the number of OMe ligands, n", "about": "These values are gathered from the members' own records, and the series may have further members that aren't given here. A pair of members is compared in the methods that have both. The methods disagree on it if two put it in opposite orders, each by more than any stated margin, and it's otherwise too close to tell if one is within that margin. Signs are counted likewise. A percentage is null where the mean size is within the margin. Agreement between methods doesn't show that they're right.", "quantities": [{"quantity": "the threshold at 0 K of dissociative attachment, with the electron on what is lost, in eV", "methods_and_checks": ["A threshold is the least energy that an electron has to bring for the parts at rest, with no barrier or resonance calculated, and a negative one means that the step gives out energy. Single points in PySCF, in a triple-zeta basis with diffuse functions (quadruple zeta for CCSD(T)), on ωB97X-D3(BJ) structures, with a shared spin–orbit shift and, unless the value is vertical, zero-point energy. A member may never have been made. Each ion has the lowest form that any start reached. Other isomers weren't searched for, and may lie lower. Thresholds of attachment aren't checked against measurements."], "members": [{"member": "e⁻ + SiMe → Si + CH3⁻", "ωB97M-V": 2.98, "PBE0-D3(BJ)": 3.04, "r²SCAN-D4": 2.95, "B2GP-PLYP-D3(BJ)": 2.94, "CCSD(T)": 2.88}, {"member": "e⁻ + SiMe(OMe) → Si(OMe) + CH3⁻", "ωB97M-V": 3.18, "PBE0-D3(BJ)": 3.14, "r²SCAN-D4": 3.05, "B2GP-PLYP-D3(BJ)": 3.11, "CCSD(T)": 3.09}, {"member": "e⁻ + SiMe(OMe)2 → Si(OMe)2 + CH3⁻", "ωB97M-V": 1.5, "PBE0-D3(BJ)": 1.9, "r²SCAN-D4": 1.92, "B2GP-PLYP-D3(BJ)": 1.71, "CCSD(T)": 1.6}, {"member": "e⁻ + SiMe(OMe)3 → Si(OMe)3 + CH3⁻", "ωB97M-V": 4.18, "PBE0-D3(BJ)": 4.07, "r²SCAN-D4": 3.93, "B2GP-PLYP-D3(BJ)": 4.1, "CCSD(T)": 4.1}], "agreement": {"margin": 0.05, "all methods": {"on_each_member's_sign": {"agree": 4, "disagree": 0}, "on_each_pair's_order": {"agree": 6, "disagree": 0}}, "PBE0-D3(BJ) against ωB97M-V": {"on_each_member's_sign": {"agree": 4, "disagree": 0}, "on_each_pair's_order": {"agree": 6, "disagree": 0}, "mean_difference": 0.0775, "mean_absolute_difference_as_percent_of_the_mean_size": 5.2, "mean_absolute_difference_in_changes_between_members_as_percent_of_their_mean_size": 19.8}, "r²SCAN-D4 against ωB97M-V": {"on_each_member's_sign": {"agree": 4, "disagree": 0}, "on_each_pair's_order": {"agree": 6, "disagree": 0}, "mean_difference": 0.0025, "mean_absolute_difference_as_percent_of_the_mean_size": 7.0, "mean_absolute_difference_in_changes_between_members_as_percent_of_their_mean_size": 25.6}, "B2GP-PLYP-D3(BJ) against ωB97M-V": {"on_each_member's_sign": {"agree": 4, "disagree": 0}, "on_each_pair's_order": {"agree": 6, "disagree": 0}, "mean_difference": 0.005, "mean_absolute_difference_as_percent_of_the_mean_size": 3.4, "mean_absolute_difference_in_changes_between_members_as_percent_of_their_mean_size": 10.9}, "CCSD(T) against ωB97M-V": {"on_each_member's_sign": {"agree": 4, "disagree": 0}, "on_each_pair's_order": {"agree": 6, "disagree": 0}, "mean_difference": -0.0425, "mean_absolute_difference_as_percent_of_the_mean_size": 3.1, "mean_absolute_difference_in_changes_between_members_as_percent_of_their_mean_size": 7.4}}}, {"quantity": "the threshold at 0 K of dissociative ionisation, in eV", "methods_and_checks": ["A threshold is the least energy that an electron has to bring for the parts at rest, with no barrier or resonance calculated, and a negative one means that the step gives out energy. Single points in PySCF, in a triple-zeta basis with diffuse functions (quadruple zeta for CCSD(T)), on ωB97X-D3(BJ) structures, with a shared spin–orbit shift and, unless the value is vertical, zero-point energy. A member may never have been made. Each ion has the lowest form that any start reached. Other isomers weren't searched for, and may lie lower. The check that follows covers only the members that are marked as within it. On 16 measured thresholds of dissociative ionisation (of halomethanes, three hydrides and three carbonyls), ωB97M-V is off by a mean of 0.25 eV (2.1%), which passes the limit of 3% that was set beforehand, as do its trends."], "members": [{"member": "e⁻ + SiMe → Si⁺ + CH3 + 2 e⁻", "ωB97M-V": 10.92, "PBE0-D3(BJ)": 11.16, "r²SCAN-D4": 11.12, "B2GP-PLYP-D3(BJ)": 10.89, "CCSD(T)": 11.04}, {"member": "e⁻ + SiMe(OMe) → Si(OMe)⁺ + CH3 + 2 e⁻", "ωB97M-V": 9.25, "PBE0-D3(BJ)": 9.42, "r²SCAN-D4": 9.29, "B2GP-PLYP-D3(BJ)": 9.21, "CCSD(T)": 9.35}, {"member": "e⁻ + SiMe(OMe)2 → Si(OMe)2⁺ + CH3 + 2 e⁻", "ωB97M-V": 10.15, "PBE0-D3(BJ)": 10.24, "r²SCAN-D4": 10.06, "B2GP-PLYP-D3(BJ)": 10.09, "CCSD(T)": 10.25}, {"member": "e⁻ + SiMe(OMe)3 → Si(OMe)3⁺ + CH3 + 2 e⁻", "ωB97M-V": 10.19, "PBE0-D3(BJ)": 10.16, "r²SCAN-D4": 10.02, "B2GP-PLYP-D3(BJ)": 10.03, "CCSD(T)": 10.18}], "agreement": {"margin": 0.05, "all methods": {"on_each_member's_sign": {"agree": 4, "disagree": 0}, "on_each_pair's_order": {"agree": 5, "disagree": 0, "too_close_to_tell": 1}}, "PBE0-D3(BJ) against ωB97M-V": {"on_each_member's_sign": {"agree": 4, "disagree": 0}, "on_each_pair's_order": {"agree": 5, "disagree": 0, "too_close_to_tell": 1}, "mean_difference": 0.118, "mean_absolute_difference_as_percent_of_the_mean_size": 1.3, "mean_absolute_difference_in_changes_between_members_as_percent_of_their_mean_size": 17.6}, "r²SCAN-D4 against ωB97M-V": {"on_each_member's_sign": {"agree": 4, "disagree": 0}, "on_each_pair's_order": {"agree": 5, "disagree": 0, "too_close_to_tell": 1}, "mean_difference": -0.005, "mean_absolute_difference_as_percent_of_the_mean_size": 1.2, "mean_absolute_difference_in_changes_between_members_as_percent_of_their_mean_size": 24.6}, "B2GP-PLYP-D3(BJ) against ωB97M-V": {"on_each_member's_sign": {"agree": 4, "disagree": 0}, "on_each_pair's_order": {"agree": 5, "disagree": 0, "too_close_to_tell": 1}, "mean_difference": -0.0725, "mean_absolute_difference_as_percent_of_the_mean_size": 0.7, "mean_absolute_difference_in_changes_between_members_as_percent_of_their_mean_size": 8.1}, "CCSD(T) against ωB97M-V": {"on_each_member's_sign": {"agree": 4, "disagree": 0}, "on_each_pair's_order": {"agree": 5, "disagree": 0, "too_close_to_tell": 1}, "mean_difference": 0.0775, "mean_absolute_difference_as_percent_of_the_mean_size": 0.8, "mean_absolute_difference_in_changes_between_members_as_percent_of_their_mean_size": 7.7}}}, {"quantity": "the threshold at 0 K of dissociative attachment, with the electron on what remains, in eV", "methods_and_checks": ["A threshold is the least energy that an electron has to bring for the parts at rest, with no barrier or resonance calculated, and a negative one means that the step gives out energy. Single points in PySCF, in a triple-zeta basis with diffuse functions (quadruple zeta for CCSD(T)), on ωB97X-D3(BJ) structures, with a shared spin–orbit shift and, unless the value is vertical, zero-point energy. A member may never have been made. Each ion has the lowest form that any start reached. Other isomers weren't searched for, and may lie lower. Thresholds of attachment aren't checked against measurements."], "members": [{"member": "e⁻ + SiMe → Si⁻ + CH3", "ωB97M-V": 1.75, "PBE0-D3(BJ)": 1.52, "r²SCAN-D4": 1.3, "B2GP-PLYP-D3(BJ)": 1.64, "CCSD(T)": 1.52}, {"member": "e⁻ + SiMe(OMe) → Si(OMe)⁻ + CH3", "ωB97M-V": 2.87, "PBE0-D3(BJ)": 2.5, "r²SCAN-D4": 2.28, "B2GP-PLYP-D3(BJ)": 2.68, "CCSD(T)": 2.68}, {"member": "e⁻ + SiMe(OMe)3 → Si(OMe)3⁻ + CH3", "ωB97M-V": 2.7, "PBE0-D3(BJ)": 2.69, "r²SCAN-D4": 2.58, "B2GP-PLYP-D3(BJ)": 2.76, "CCSD(T)": 2.72}], "agreement": {"margin": 0.05, "all methods": {"on_each_member's_sign": {"agree": 3, "disagree": 0}, "on_each_pair's_order": {"agree": 2, "disagree": 1}}, "PBE0-D3(BJ) against ωB97M-V": {"on_each_member's_sign": {"agree": 3, "disagree": 0}, "on_each_pair's_order": {"agree": 2, "disagree": 1}, "mean_difference": -0.203, "mean_absolute_difference_as_percent_of_the_mean_size": 8.3, "mean_absolute_difference_in_changes_between_members_as_percent_of_their_mean_size": 32.1}, "r²SCAN-D4 against ωB97M-V": {"on_each_member's_sign": {"agree": 3, "disagree": 0}, "on_each_pair's_order": {"agree": 2, "disagree": 1}, "mean_difference": -0.387, "mean_absolute_difference_as_percent_of_the_mean_size": 15.8, "mean_absolute_difference_in_changes_between_members_as_percent_of_their_mean_size": 42.0}, "B2GP-PLYP-D3(BJ) against ωB97M-V": {"on_each_member's_sign": {"agree": 3, "disagree": 0}, "on_each_pair's_order": {"agree": 2, "disagree": 1}, "mean_difference": -0.08, "mean_absolute_difference_as_percent_of_the_mean_size": 4.9, "mean_absolute_difference_in_changes_between_members_as_percent_of_their_mean_size": 22.3}, "CCSD(T) against ωB97M-V": {"on_each_member's_sign": {"agree": 3, "disagree": 0}, "on_each_pair's_order": {"agree": 2, "disagree": 0, "too_close_to_tell": 1}, "mean_difference": -0.133, "mean_absolute_difference_as_percent_of_the_mean_size": 6.0, "mean_absolute_difference_in_changes_between_members_as_percent_of_their_mean_size": 22.3}}}]}